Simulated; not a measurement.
{"formula": "BaIr4B4", "space_group": "P4_2/n", "property": "Bader charges", "method": {"name": "r²SCAN, with Bader's analysis of the density", "program": "our DFT code", "known_error": "In our tests on over 100 crystals, our DFT code's and VASP's mean charges of an element differed by 0.01 e in the median, and by about 0.3 e at most, in perchlorates, where our DFT code's match a calculation with all the electrons."}, "notes": ["A Bader charge is not an oxidation state: in a salt it's usually smaller, and in an alloy it also counts how the atoms share the space.", "Our own script averages the atoms' charges, and gives any maximum of the density on a bond between two like atoms of a non-metal or metalloid to those atoms.", "Electrons between the atoms, as in an electride, count as an atom's unless the density has a maximum there.", "The values leave out spin–orbit coupling."], "caution": "The crystal's structure or ground state is in some doubt; see the notes after the results.", "structure": {"origin_choice": 2, "cell": {"a": 7.853, "c": 3.923}, "sites": [["Ba", "2a", 0.25, 0.25, 0.25], ["Ir", "8g", 0.0961, 0.6401, 0.1511], ["B", "8g", 0.0302, 0.9088, 0.1492]], "relaxed_in": "r²SCAN", "starting_structure": "a calculated one from the Alexandria database"}, "values": {"mean_charges_e": {"Ba": 1.29, "Ir": -0.48, "B": 0.16}, "mean_basin_volumes_Å3": {"Ba": 21.1, "Ir": 17.5, "B": 7.4}}, "ground_state": {"method": "r²SCAN", "program": "our DFT code", "energy_above_hull_meV_per_atom": 39, "magnetic_order": "none"}, "notes_on_the_results": {"notes": ["The remaining notes are on the crystal's structure and ground state.", "The crystal lies 39 meV per atom above another structure of this formula, one from our own calculations in space group P-1."]}, "run_times": {"this_property": ["Our DFT code, r²SCAN single point with Bader charges (18 atoms, 400 k-points): 28 s on 16 vCPUs (AMD EPYC)."]}}